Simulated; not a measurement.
{"step": "AlBr2* → AlBr* + Br*", "face": "Al₃Ti(110)", "about": "Part of a network of reactions for the thermal atomic layer deposition of Al3Ti on itself. The slab was cut from the crystal at rev-vdW-DF2's lattice (a = 3.833, c = 8.610 Å), and is 8.1 Å thick, with its lowest 57% of atoms held and Al outermost. In rev-vdW-DF2 it had the lowest surface energy of 23 endings of 9 low-index faces that aren't polar, each in its smallest cell, at chemical potentials midway between those of the film's equilibria with its two neighbouring solids. In rev-vdW-DF2's tests of this slab with Cl, CO and an adatom, a finer k-mesh than the energies' moved an energy of adsorption by up to 0.03 eV (1.9%), a wider cell (where the site was the same) by 0.007 eV (0.5%), and more held layers by 0.07 eV (4.5%), where the percentages are of those energies' mean size.", "method": "Plane-wave PAW DFT in our DFT code. rev-vdW-DF2 made the structures and vibrations, from starts that learned potentials proposed, and r²SCAN+rVV10, optB88-vdW and RPBE are single points on those structures. optB88-vdW is close kin to rev-vdW-DF2, so their agreement shows little, and RPBE has no dispersion, so it binds large fragments too weakly. A star marks what is adsorbed. Each fragment is alone in its cell on a clean face, where a film that grows is crowded and rough. Energies are electronic, with no zero-point energy unless they say so. The slab is Al66Ti18, with its lowest 48 atoms held, in a cell of 1.40 nm² by 25 Å, with a dipole correction. Its k-mesh is 2×2 shifted for structures and 3×3 shifted for energies, which are extrapolated from a Gaussian smearing of 0.2 eV. Each energy had a search for lower electronic states. rev-vdW-DF2's also tested for a magnet, and the other methods have spin only where it found one. Wavenumbers are with the slab held still, so by the reduced mass the stretch of a bond to one of its atoms is too low, by up to about half where that atom is much the lighter. Reactants and products are each at their lowest found, and apart, from runs that aren't among those timed here. Atoms count as bonded within 1.22 times the sum of their covalent radii plus 0.1 Å, and hollows of different stacking aren't told apart.", "search": "The learned potential PET-MAD began 18 scans and 40 guesses with the bonds half made, and refined the lowest, which it also tried at 24 other places. Another learned potential climbed from 32 copies of the lowest tops. DFT tried 2 of the lowest paths, and a lower one may exist. Moves between sites and conformers are taken to be faster than the step. One calculator jumped between all these structures, which is the likely cause of any warning on its trajectory's energy.", "known_errors": ["Against 15 barriers of small molecules on Ru, Rh, Ir and NiAl, derived from measurements (three are those of functionals that match molecular beams, one of them RPBE), the mean absolute error was 0.41 eV (46% of the mean size) in rev-vdW-DF2, 0.50 (55%) in r²SCAN+rVV10, 0.35 (39%) in optB88-vdW and 0.16 (18%) in RPBE. On average rev-vdW-DF2 put the 7 from the gas 0.56 eV (77%) too low, the 5 splittings on the surface 0.29 eV (31%) too low and the 3 recombinations 0.28 eV (22%) too high. In rev-vdW-DF2, 29 differences between them of over 0.2 eV (0.87 on average) were 58% off, and 86% had the right sign. So rev-vdW-DF2 missed our pass mark (0.2 eV and 25%, with differences under 50% off and 85% right in sign). RPBE met it. Trends between faces are barely tested. No measured case had a halogen, a precursor or a large ligand, or was on Mo or a silicide.", "In all 26 whole reactions that were checked against tabulated enthalpies (of metal halides, carbonyls and RuO₄), all four methods put the way from the gaseous precursor to the film too far uphill, by a mean 1.6 to 1.9 eV a molecule (47% to 57% of the mean size). Their spread doesn't show this error, and how it's shared among the steps is unknown.", "A random 162 steps were searched again on PET-MAD alone, about three times as hard and from another seed. In rev-vdW-DF2 its top was over 0.1 eV lower (about 14% of a typical barrier) in 24, and that much higher in 11. Only 10 of the lower ones were converged saddles that lead to the products, and those were at most 0.5 eV lower.", "As a test of the program alone, VASP made r²SCAN+rVV10 single points on the same structures for 1099 steps of smaller fragments without spin. Its barriers differed from our DFT code's by a mean 0.004 eV (0.6% of their mean size), and by at most 0.03."], "outcome": "The top is a saddle that was converged on DFT's forces, with a negative curvature along its mode. DFT relaxations from its two sides gave the structures before and after it. Those could stop at 0.05 eV/Å, so either may be a shelf and no true minimum.", "top_above_the_reactants_eV": {"rev-vdW-DF2": 0.33, "r²SCAN+rVV10": 0.35, "optB88-vdW": 0.32, "RPBE": 0.3, "range": "0.05 eV, 15% of their mean size (0.03 eV without RPBE)"}, "reaction_energy_eV": {"rev-vdW-DF2": 0.33, "r²SCAN+rVV10": 0.33, "optB88-vdW": 0.32, "RPBE": 0.24, "range": "0.09 eV, 30% of their mean size (0.01 eV without RPBE)", "signs": "agree"}, "rates": {"about": "By transition-state theory, at kT/h over the highest in free energy of the top and the two sides, with no tunnelling, diffusion or count of equivalent paths. Where two fragments meet, a constant is per site, and is to be multiplied by both coverages. The adsorbate's atoms vibrate harmonically on a rigid slab, with imaginary modes and those under 50 cm⁻¹ raised to that, which understates the entropy of what is loosely bound.", "°C": [200, 300, 400], "forward": {"rev-vdW-DF2_zero_point_change_to_the_top_eV": -0.01, "rev-vdW-DF2_prefactor_over_the_top_at_300_°C_per_s": "3.1e+12", "log10_rate_constant_per_s": {"rev-vdW-DF2": [9.1, 9.7, 10.1], "r²SCAN+rVV10": [8.8, 9.5, 9.9], "optB88-vdW": [9.2, 9.8, 10.2], "RPBE": [9.4, 10.0, 10.4], "range": [0.6, 0.5, 0.5], "range_without_RPBE": [0.4, 0.3, 0.3]}}, "backward": {"rev-vdW-DF2_zero_point_change_to_the_top_eV": 0.0, "rev-vdW-DF2_prefactor_over_the_top_at_300_°C_per_s": "1.9e+12", "log10_rate_constant_per_s": {"rev-vdW-DF2": [12.4, 12.4, 12.4], "r²SCAN+rVV10": [12.1, 12.1, 12.2], "optB88-vdW": [12.4, 12.4, 12.4], "RPBE": [11.7, 11.8, 11.9], "range": [0.7, 0.6, 0.5], "range_without_RPBE": [0.3, 0.3, 0.2]}}}, "in_rev-vdW-DF2": {"apart": {"AlBr2*": "Al to 4 Al and 1 Ti; Br to 1 Al (×2)", "AlBr*": "Al to 4 Al and 1 Ti", "Br*": "Br to 2 Al"}, "along_the_path": {"before": {"eV_against_the_top_on_the_structures_mesh": -0.32, "parting_Al1–Br2_Å": 2.4, "bonded": "Al to 4 Al and 1 Ti; Br to 1 Al (×2)"}, "top": {"eV_against_the_top_on_the_structures_mesh": 0.0, "parting_Al1–Br2_Å": 3.17, "bonded": "Al to 4 Al and 1 Ti; Br to 2 Al"}, "after": {"eV_against_the_top_on_the_structures_mesh": -0.03, "parting_Al1–Br2_Å": 3.7, "bonded": "Al to 4 Al and 1 Ti; Br to 2 Al"}}, "at_the_top": {"bonds_to_the_slab_Å": {"Al1–Ti(s)": [2.56], "Al1–Al(s)": [2.9, 2.9, 2.91, 2.92], "Br2–Al(s)": [2.51, 2.9]}, "own_bonds_Å": {"Al1–Br3": 2.28}, "bader_charge_e": -0.92, "bader_charges_e": {"Al1": 0.6, "Br2": -0.76, "Br3": -0.76}, "work_function_eV": {"clean": 4.3, "with_it": 4.7}, "d_band_centre_of_the_bonded_atoms_when_clean_eV": 1.23, "largest_move_of_a_slab_atom_Å": 0.08, "wavenumbers_cm-1": "50i 23 36 41 85 125 145 174 437", "structure_Å": "Al1 0.00 0.00 1.28; Br2 2.35 -1.86 2.32; Br3 -0.71 0.33 3.43; Ti(s) 0.01 -0.01 -1.27; Al(s) -1.39 -2.20 -0.02; Al(s) 1.41 2.18 -0.01; Al(s) 1.39 -2.22 0.03; Al(s) -1.39 2.20 -0.04; Al(s) 4.11 -2.15 0.02"}}, "run_times": ["a search for a fragment's poses with the learned potential PET-MAD (87 atoms): 289 s on 16 vCPUs (Intel Xeon).", "a search for a step's saddles with the learned potential PET-MAD (87 atoms): 743 s on 16 vCPUs (Intel Xeon).", "rev-vdW-DF2 search for a saddle and its ends in our DFT code, with the learned potential PET-MAD choosing the steps (87 atoms): 336 s on 16 vCPUs (AMD EPYC).", "rev-vdW-DF2 relaxation of a slab in our DFT code (84 atoms): 22 s on 16 vCPUs (AMD EPYC).", "rev-vdW-DF2 single point on a slab in our DFT code, with a search for lower electronic states, 3 runs (84 to 87 atoms): 16 to 228 s each on 16 vCPUs (AMD EPYC).", "r²SCAN+rVV10 single point on a slab in our DFT code, with a search for lower electronic states, 2 runs (84 to 87 atoms): 87 to 102 s each on 16 vCPUs (AMD EPYC).", "optB88-vdW single point on a slab in our DFT code, with a search for lower electronic states, 2 runs (84 to 87 atoms): 23 to 75 s each on 16 vCPUs (AMD EPYC, Intel Xeon).", "RPBE single point on a slab in our DFT code, with a search for lower electronic states, 2 runs (84 to 87 atoms): 21 to 39 s each on 16 vCPUs (AMD EPYC, Intel Xeon).", "searches for saddles and their ends with a learned potential, and not DFT (87 atoms): 28 s on one shared H100.", "rev-vdW-DF2 force constants of an adsorbate by finite differences in our DFT code (87 atoms): 156 s on 16 vCPUs (AMD EPYC)."]}